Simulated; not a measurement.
{"formula": "V6FeIr", "space_group": "Pm-3", "property": "relaxed structure and formation energy", "method": {"name": "r²SCAN", "program": "dft", "known_error": "On magnetic metals in our tests, it missed measured formation enthalpies by 0.08 eV per atom and volumes by 2% on average. Its competing phases and elements may have used any of our builds. Put on one zero, their energies agreed within 0.13 meV per atom in nine of ten, but about one magnetic run in fifty ended in another state."}, "notes": ["A learned potential took the relaxation's first steps, and DFT finished it. No distortion of lower symmetry was looked for, except any that an order of spins or orbitals brings, so the crystal may be unstable against one.", "The values with spin–orbit coupling rest on a further run, with no atom moved and the spins started along c. All the others leave it out.", "The hull is built from a list of measured and predicted phases of these elements, in the same method. Most of those were relaxed by a learned potential and then loosely by DFT, which in a few left the potential's cell as it was.", "In our tests the cohesive energies of 22 transition metals missed by 0.4 eV per atom on average, and a compound carries its elements' errors in proportion.", "The states at the Fermi level are averaged over about 0.1 eV.", "The formation energy is relative to bcc V, ferromagnetic bcc Fe and fcc Ir.", "Our list of phases has no other structure of this formula, so none was compared.", "r²SCAN puts the magnetic metals Cr, Fe and Co too low in energy beside many of their compounds, so one that has been made can seem unstable, most of all where that element is among its competing phases. In our tests, the formation energies of CoSb, Co₂P, Zr₂Co, HfCo₂, FeGe, FeSi and Cr₃Si lay about 0.1 to 0.2 eV per atom above measured ones, but those of Pt's alloys with Cr or Fe (CrPt₃, FePt, FePt₃ and Fe₃Pt) lay about as far below.", "r²SCAN can give a metal moments that are too large, or that the real one lacks, and can choose the wrong order."], "structure": {"cell": {"a": 4.707}, "sites": [["V", "6f", 0.2461, 0, 0.5], ["Fe", "1a", 0, 0, 0], ["Ir", "1b", 0.5, 0.5, 0.5]], "relaxed_in": "r²SCAN", "before_relaxation": {"source": "a calculated one from the Open Quantum Materials Database", "space_group": "Pm-3", "cell": {"a": 4.695}, "sites": [["V", "6f", 0.245, 0, 0.5], ["Fe", "1a", 0, 0, 0], ["Ir", "1b", 0.5, 0.5, 0.5]]}}, "values": {"formation_energy_eV_per_atom": -0.321, "energy_above_hull_meV_per_atom": 3, "cohesive_energy_eV_per_atom": 5.3, "band_gap_eV": 0.0, "states_at_fermi_level_per_eV_per_atom": 0.63, "unenhanced_sommerfeld_coefficient_mJ_per_K2_per_mol_of_atoms": 1.47, "density_g_per_cm3": 8.82, "volume_Å3_per_atom": 13.04, "magnetic_order": "antiferromagnetic", "kind_of_order_is_decided_in_this_method": true, "net_moment_μB_per_formula_unit": 0.0, "formation_energy_with_spin_orbit_eV_per_atom": -0.326, "band_gap_with_spin_orbit_eV": 0.0, "states_at_fermi_level_with_spin_orbit_per_eV_per_atom": 0.62, "dimensions_of_bonding": 3, "is_polar": false, "nearest_neighbours_Å": {"V–V": 2.32, "V–Fe": 2.62, "V–Ir": 2.64}, "neighbours": {"V": "10 V (1 at 2.32, 1 at 2.39 and 8 at 2.88 Å), 2 Fe at 2.62 Å and 2 Ir at 2.64 Å", "Fe": "12 V at 2.62 Å [icosahedron]", "Ir": "12 V at 2.64 Å [icosahedron]"}, "lowest_mixture_of_other_formulas": [{"formula": "V3Fe", "space_group": "P4/mmm", "share_of_atoms": 0.5, "formation_energy_eV_per_atom": -0.085, "structure_is_by_analogy": true}, {"formula": "V3Ir", "space_group": "Pm-3n", "share_of_atoms": 0.5, "formation_energy_eV_per_atom": -0.563, "structure_is_from": "the Materials Project"}], "energy_above_that_mixture_meV_per_atom": 3}, "notes_on_the_results": {"notes": ["The relaxed crystal is itself among the listed phases, one from OQMD."]}, "run_times": {"relaxation_and_ground_state": ["The learned potential PET-OMat, first guess at the structure, which DFT may not use (8 atoms): 16 s on 4 vCPUs (AMD EPYC).", "r²SCAN single point, 18 runs: from 4 s (8 atoms, 5×5×5 k-mesh, spin-polarised) to 93 s (16 atoms, 216 k-points, spin-polarised, light settings) on 4 vCPUs, summing to 9.5 min.", "r²SCAN relaxation, 2 runs (spin-polarised): 15 s (8 atoms, 432 k-points, 4 steps) and 28 s (16 atoms, 6×6×6 k-mesh, 5 steps) on 4 vCPUs.", "r²SCAN single point, 5 runs (8 atoms, spin-polarised): from 8 s to 14 s (both of those: 250 k-points, light settings) on 4 vCPUs (AMD EPYC), summing to 51 s.", "r²SCAN single point, 3 runs (16 atoms, spin-polarised): from 12 s (5×5×5 k-mesh, light settings) to 21 s (128 k-points, light settings) on 16 vCPUs, summing to 46 s.", "r²SCAN relaxation, 2 runs (spin-polarised, 7 steps): 10 s (8 atoms, 432 k-points) and 21 s (16 atoms, 6×6×6 k-mesh) on 16 vCPUs (AMD EPYC).", "r²SCAN single point with band energies (16 atoms, 432 k-points, bands at 61 k-points, spin-polarised): 22 s on 16 vCPUs (AMD EPYC).", "r²SCAN single point with density of states (16 atoms, 5×5×5 k-mesh, 10×10×10 k-mesh for the density of states, spin-polarised): 13 s on 16 vCPUs (AMD EPYC).", "r²SCAN+SOC single point with density of states (16 atoms, 5×5×5 k-mesh, 10×10×10 k-mesh for the density of states): 73 s on 16 vCPUs (AMD EPYC).", "Together these used 95 vCPU-minutes."]}}